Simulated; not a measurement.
{"formula": "Fe6Ga", "space_group": "R-3m", "property": "relaxed structure and formation energy", "method": {"name": "r²SCAN", "program": "dft", "known_error": "On magnetic metals in our tests, it missed measured formation enthalpies by 0.08 eV per atom and volumes by 2% on average. Its competing phases and elements may have used one too. Put on one zero, their energies agreed within 0.13 meV per atom in nine of ten, but about one magnetic run in fifty ended in another state."}, "notes": ["A learned potential took the relaxation's first steps, and DFT finished it. No distortion of lower symmetry was looked for, except any that an order of spins or orbitals brings, so the crystal may be unstable against one.", "The hull is built from a list of measured and predicted phases of these elements, in the same method. Most of those were relaxed by a learned potential and then loosely by DFT, which in a few left the potential's cell as it was.", "In our tests the cohesive energies of 22 transition metals missed by 0.4 eV per atom on average, and a compound carries its elements' errors in proportion.", "The states at the Fermi level are averaged over about 0.1 eV.", "A label such as Fe1 counts that element's sites, in the structure's order.", "The formation energy is relative to ferromagnetic bcc Fe and α-Ga.", "Our list of phases has no other structure of this formula, so none was compared.", "r²SCAN puts the magnetic metals Cr, Fe and Co too low in energy beside many of their compounds, so one that has been made can seem unstable, most of all where that element is among its competing phases. In our tests, the formation energies of CoSb, Co₂P, Zr₂Co, HfCo₂, FeGe, FeSi and Cr₃Si lay about 0.1 to 0.2 eV per atom above measured ones, but those of Pt's alloys with Cr or Fe (CrPt₃, FePt, FePt₃ and Fe₃Pt) lay about as far below.", "r²SCAN can give a metal moments that are too large, or that the real one lacks, and can choose the wrong order."], "structure": {"cell": {"a": 4.074, "c": 17.418}, "sites": [["Fe", "6c", 0, 0, 0.1444], ["Fe", "6c", 0, 0, 0.2828], ["Fe", "6c", 0, 0, 0.4275], ["Ga", "3a", 0, 0, 0]], "relaxed_in": "r²SCAN", "before_relaxation": {"source": "a calculated one from the Alexandria database", "space_group": "R-3m", "cell": {"a": 4.071, "c": 17.413}, "sites": [["Fe", "6c", 0, 0, 0.1451], ["Fe", "6c", 0, 0, 0.2826], ["Fe", "6c", 0, 0, 0.4279], ["Ga", "3a", 0, 0, 0]]}}, "values": {"formation_energy_eV_per_atom": -0.072, "energy_above_hull_meV_per_atom": 5, "cohesive_energy_eV_per_atom": 4.48, "band_gap_eV": 0.0, "states_at_fermi_level_per_eV_per_atom": 0.44, "unenhanced_sommerfeld_coefficient_mJ_per_K2_per_mol_of_atoms": 1.04, "density_g_per_cm3": 8.06, "volume_Å3_per_atom": 11.92, "magnetic_order": "ferromagnetic", "kind_of_order_is_decided_in_this_method": true, "net_moment_μB_per_formula_unit": 15.22, "dimensions_of_bonding": 3, "is_polar": false, "nearest_neighbours_Å": {"Fe–Fe": 2.41, "Fe–Ga": 2.51}, "neighbours": {"Fe1": "13 Fe (7 at 2.41 to 2.51 and 6 at 2.86 to 2.87 Å) and 1 Ga at 2.51 Å", "Fe2": "11 Fe (5 at 2.41 to 2.52 and 6 at 2.86 to 2.94 Å) and 3 Ga at 2.51 Å", "Fe3": "11 Fe (8 at 2.47 to 2.52 and 3 at 2.87 Å) and 3 Ga at 2.87 Å", "Ga": "14 Fe (8 at 2.51 and 6 at 2.87 Å)"}, "lowest_mixture_of_other_formulas": [{"formula": "Fe5Ga", "space_group": "C2/m", "share_of_atoms": 0.857, "formation_energy_eV_per_atom": -0.09, "structure_is_by_analogy": true}, {"formula": "Fe", "share_of_atoms": 0.143}], "energy_above_that_mixture_meV_per_atom": 5}, "notes_on_the_results": {"notes": ["The relaxed crystal is itself among the listed phases, one from Alexandria."]}, "run_times": {"relaxation_and_ground_state": ["The learned potential PET-OMat, first guess at the structure, which DFT may not use (7 atoms): 7 s on 4 vCPUs (Intel Xeon).", "r²SCAN single point, 40 runs: from 5 s (7 atoms, 108 k-points, spin-polarised) to 3.5 min (28 atoms, 216 k-points, spin-polarised, light settings) on 4 vCPUs, summing to 20 min.", "r²SCAN relaxation, 3 runs (spin-polarised): from 47 s (7 atoms, 500 k-points, 6 steps) to 2.5 min (14 atoms, 240 k-points, 10 steps) on 4 vCPUs (Intel Xeon), summing to 4.4 min.", "r²SCAN single point with band energies (7 atoms, 1,323 k-points, bands at 264 k-points, spin-polarised): 79 s on 4 vCPUs (Intel Xeon Platinum 8259CL).", "Together these used 1.7 vCPU-hours."]}}